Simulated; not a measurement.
{"series": "Guests in place of Si at the coincidence interface of C54 TiSi2(001) with N-terminated TiN(111)", "what_changes": "the guest", "about": "These values are gathered from the members' own records, and the series may have further members that aren't given here. A pair of members is compared in the methods that have both. The methods disagree on it if two put it in opposite orders, each by more than any stated margin, and it's otherwise too close to tell if one is within that margin. Signs are counted likewise. A percentage is null where the mean size is within the margin. Agreement between methods doesn't show that they're right.", "quantities": [{"quantity": "segregation energy, in eV: the guest's lowest form at the interface less its lowest in the bulk, so negative where it's bound", "methods_and_checks": ["r²SCAN relaxations, from a learned potential's search, with the other methods as single points on those structures, scaled to their own lattices. They're at 0 K, with one guest in a small periodic cell. A guest is kept to its named sort of site, in the bulk too, though it may prefer another. In our tests on 6 cases at interfaces, twice the area moved the lowest segregation energy by 0.04 eV on average (8% of the mean size, and at most 0.11 eV), and the change in the work of separation by 0.07 eV on average (8% of the mean size, and at most 0.18 eV). Harder searches on other potentials found a form over 0.05 eV lower, in the bulk or at the interface, in none of 20 random cases, and on the faces in 4 of 20. None of those tests had a compound wire or SiO2. Too few measurements could be compared to pass or fail our segregation energies at interfaces. Against the only one, a loosely measured enthalpy at Al's interface with Al₂O₃, r²SCAN bound the guest too weakly, by 57% of the measured size. The clean interface already has Ti on a site of the crystal's Si (0.5 Å from the plane) and Si on sites of the crystal's Ti (2.7 to 3.0 Å from the plane). Sites here are named by their atoms in the clean cell. So a guest or vacancy in such an atom's place is really on the other sublattice, and its binding includes that antisite's removal, while the other element in its place restores the crystal's order."], "members": [{"member": "B in place of Si", "r²SCAN": -1.81, "PBEsol": -1.42, "RPBE": -1.64}, {"member": "C in place of Si", "r²SCAN": -2.74, "PBEsol": -2.58, "RPBE": -2.55}, {"member": "P in place of Si", "note": "A form that counts at the interface moves three or more of the host's atoms by over 0.6 Å in this narrow cell, so its energy may depend on the coverage. In PBEsol, at the interface, there's no value. Another form or spin state lies over 0.05 eV below r²SCAN's lowest there, in that method.", "r²SCAN": -0.22, "RPBE": -0.15}, {"member": "S in place of Si", "r²SCAN": -0.7, "PBEsol": -0.45, "RPBE": -0.61}, {"member": "Cl in place of Si", "note": "A form that counts at the interface moves three or more of the host's atoms by over 0.6 Å in this narrow cell, so its energy may depend on the coverage. ", "r²SCAN": -1.96, "PBEsol": -1.62, "RPBE": -1.86}, {"member": "Ti in place of Si", "r²SCAN": -3.57, "PBEsol": -3.51, "RPBE": -3.31}, {"member": "As in place of Si", "r²SCAN": -0.26, "PBEsol": -0.21, "RPBE": -0.24}, {"member": "Sb in place of Si", "r²SCAN": -0.86, "PBEsol": -0.87, "RPBE": -0.86}], "agreement": {"margin": 0.05, "all methods": {"on_each_member's_sign": {"agree": 8, "disagree": 0}, "on_each_pair's_order": {"agree": 27, "disagree": 0, "too_close_to_tell": 1}}, "RPBE against r²SCAN": {"on_each_member's_sign": {"agree": 8, "disagree": 0}, "on_each_pair's_order": {"agree": 27, "disagree": 0, "too_close_to_tell": 1}, "mean_difference": 0.113, "mean_absolute_difference_as_percent_of_the_mean_size": 7.4, "mean_absolute_difference_in_changes_between_members_as_percent_of_their_mean_size": 7.3}, "PBEsol against r²SCAN": {"on_each_member's_sign": {"agree": 7, "disagree": 0}, "on_each_pair's_order": {"agree": 21, "disagree": 0}, "mean_difference": 0.177, "mean_absolute_difference_as_percent_of_the_mean_size": 10.6, "mean_absolute_difference_in_changes_between_members_as_percent_of_their_mean_size": 13.0}}}, {"quantity": "change in the ideal work of separation, in eV for each guest, when the interface is parted into two free faces, with the guest on the face of the wire", "methods_and_checks": ["r²SCAN relaxations, from a learned potential's search, with the other methods as single points on those structures, scaled to their own lattices. They're at 0 K, with one guest in a small periodic cell. A guest is kept to its named sort of site, in the bulk too, though it may prefer another. In our tests on 6 cases at interfaces, twice the area moved the lowest segregation energy by 0.04 eV on average (8% of the mean size, and at most 0.11 eV), and the change in the work of separation by 0.07 eV on average (8% of the mean size, and at most 0.18 eV). Harder searches on other potentials found a form over 0.05 eV lower, in the bulk or at the interface, in none of 20 random cases, and on the faces in 4 of 20. None of those tests had a compound wire or SiO2. This sort missed its lab check, of the sign of a guest's effect on adhesion. With the guest in the lowest form that counted on either face, r²SCAN (in some cases r²SCAN+rVV10) had the right sign in 12 of 13 cases where it lowers a measured adhesion, and in 6 of 11 where it raises one (3 of 11 before we found values on oxides' faces unsound, and stopped counting them). With the guest kept on the wire's face those were 9 of 13 and 9 of 11. Most of the measurements are loose, and a bare face can be far more reactive than a real one. The clean interface already has Ti on a site of the crystal's Si (0.5 Å from the plane) and Si on sites of the crystal's Ti (2.7 to 3.0 Å from the plane). Sites here are named by their atoms in the clean cell. So a guest or vacancy in such an atom's place is really on the other sublattice, and its binding includes that antisite's removal, while the other element in its place restores the crystal's order."], "members": [{"member": "B in place of Si", "note": "A form that counts on the faces moves three or more of the host's atoms by over 0.6 Å in this narrow cell, so its energy may depend on the coverage. In r²SCAN and RPBE, on the faces, the cell without the guest is magnetic, which may be an artefact. The clean TiSi2 parts more easily within itself, so this isn't where the joint would break, and its own atoms may also gain by staying on the other face. So its faces are metastable, and the value of a guest that disturbs them is unsure by up to about 3.9 eV.", "r²SCAN": -0.05, "PBEsol": -0.44, "RPBE": -0.02}, {"member": "C in place of Si", "note": "In r²SCAN and RPBE, on the faces, the cell without the guest is magnetic, which may be an artefact. The clean TiSi2 parts more easily within itself, so this isn't where the joint would break, and its own atoms may also gain by staying on the other face. So its faces are metastable, and the value of a guest that disturbs them is unsure by up to about 3.9 eV.", "r²SCAN": -0.36, "PBEsol": -0.87, "RPBE": -0.51}, {"member": "P in place of Si", "note": "A form that counts at the interface moves three or more of the host's atoms by over 0.6 Å in this narrow cell, so its energy may depend on the coverage. In PBEsol, at the interface, there's no value. Another form or spin state lies over 0.05 eV below r²SCAN's lowest there, in that method. In r²SCAN and RPBE, on the faces, the cell without the guest is magnetic, which may be an artefact. The clean TiSi2 parts more easily within itself, so this isn't where the joint would break, and its own atoms may also gain by staying on the other face. So its faces are metastable, and the value of a guest that disturbs them is unsure by up to about 3.9 eV.", "r²SCAN": -0.97, "RPBE": -1.0}, {"member": "S in place of Si", "note": "A form that counts on the faces moves three or more of the host's atoms by over 0.6 Å in this narrow cell, so its energy may depend on the coverage. In r²SCAN and RPBE, on the faces, the cell without the guest is magnetic, which may be an artefact. The clean TiSi2 parts more easily within itself, so this isn't where the joint would break, and its own atoms may also gain by staying on the other face. So its faces are metastable, and the value of a guest that disturbs them is unsure by up to about 3.9 eV.", "r²SCAN": -2.16, "PBEsol": -1.77, "RPBE": -2.17}, {"member": "Cl in place of Si", "note": "A form that counts at the interface moves three or more of the host's atoms by over 0.6 Å in this narrow cell, so its energy may depend on the coverage. A form that counts on the faces moves three or more of the host's atoms by over 0.6 Å in this narrow cell, so its energy may depend on the coverage. In r²SCAN and RPBE, on the faces, the cell without the guest is magnetic, which may be an artefact. The clean TiSi2 parts more easily within itself, so this isn't where the joint would break, and its own atoms may also gain by staying on the other face. So its faces are metastable, and the value of a guest that disturbs them is unsure by up to about 3.9 eV.", "r²SCAN": -2.43, "PBEsol": -2.54, "RPBE": -2.45}, {"member": "Ti in place of Si", "note": "Relaxed again without the guest, the host of the form on the TiSi2 ends in another form, 0.29 eV below the clean parted cell in r²SCAN. The guest's energies there count from that host. If it takes that form only once the guest has gone, they're too high by as much. In r²SCAN and RPBE, on the faces, the cell without the guest is magnetic, which may be an artefact. The clean TiSi2 parts more easily within itself, so this isn't where the joint would break, and its own atoms may also gain by staying on the other face. So its faces are metastable, and the value of a guest that disturbs them is unsure by up to about 3.9 eV.", "r²SCAN": 1.79, "PBEsol": 1.71, "RPBE": 1.65}, {"member": "As in place of Si", "note": "In r²SCAN and RPBE, on the faces, the cell without the guest is magnetic, which may be an artefact. The clean TiSi2 parts more easily within itself, so this isn't where the joint would break, and its own atoms may also gain by staying on the other face. So its faces are metastable, and the value of a guest that disturbs them is unsure by up to about 3.9 eV.", "r²SCAN": -1.24, "PBEsol": -1.13, "RPBE": -1.2}, {"member": "Sb in place of Si", "note": "In r²SCAN and RPBE, on the faces, the cell without the guest is magnetic, which may be an artefact. The clean TiSi2 parts more easily within itself, so this isn't where the joint would break, and its own atoms may also gain by staying on the other face. So its faces are metastable, and the value of a guest that disturbs them is unsure by up to about 3.9 eV.", "r²SCAN": -1.3, "PBEsol": -1.13, "RPBE": -1.21}], "agreement": {"margin": 0.05, "all methods": {"on_each_member's_sign": {"agree": 7, "disagree": 0, "too_close_to_tell": 1}, "on_each_pair's_order": {"agree": 27, "disagree": 0, "too_close_to_tell": 1}}, "RPBE against r²SCAN": {"on_each_member's_sign": {"agree": 7, "disagree": 0, "too_close_to_tell": 1}, "on_each_pair's_order": {"agree": 27, "disagree": 0, "too_close_to_tell": 1}, "mean_difference": -0.0237, "mean_absolute_difference_as_percent_of_the_mean_size": 5.0, "mean_absolute_difference_in_changes_between_members_as_percent_of_their_mean_size": 6.4}, "PBEsol against r²SCAN": {"on_each_member's_sign": {"agree": 6, "disagree": 0, "too_close_to_tell": 1}, "on_each_pair's_order": {"agree": 20, "disagree": 0, "too_close_to_tell": 1}, "mean_difference": -0.06, "mean_absolute_difference_as_percent_of_the_mean_size": 18.9, "mean_absolute_difference_in_changes_between_members_as_percent_of_their_mean_size": 22.7}}}]}